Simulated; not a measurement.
{"formula": "CdBeTe2", "space_group": "Cm", "property": "Pockels effect", "method": {"name": "r²SCAN perturbation theory for χ⁽²⁾, the Raman tensors and the Born charges, and r²SCAN+rVV10 finite displacements for the vibrations at Γ, in a clamped cell at 0 K and at low optical frequency", "program": "The DFT code, with our own scripts for combining those by Veithen, Gonze and Ghosez's formula", "known_error": "In our tests on ten bulk crystals with gaps over 1.5 eV in r²SCAN, a main entry was typically 16% from the measured one and 0.6 to 1.3 times it, but three or four times off against films of AlN and GaN, and other entries were rougher."}, "notes": ["r is in Voigt's notation, with x along a, y along b and z normal to both. Symmetry gives the entries that aren't listed, and all change sign in the inverted crystal.", "Each largest value is over all polarisations of the light and directions of the field. The field's sense, which isn't given, is the one that makes r positive, and its parts' signs follow that.", "A field E changes the refractive index n by −n³rE/2.", "The electrons' and the ions' parts are given for the six largest entries only.", "The values leave out spin–orbit coupling.", "The remaining notes are on the crystal's structure and ground state.", "The gap in r²SCAN+rVV10 is typically 20 to 30% too narrow, by our tests.", "With spin–orbit coupling a gap in r²SCAN+rVV10 is usually too narrow, so it needn't be nearer the real one than the gap without."], "values": {"largest_r_pm_per_V": 3.32, "largest_n3r_pm_per_V": 69.5, "largest_n3r_over_the_permittivity_along_the_field_pm_per_V": 6.95, "of_the_largest_r": {"light_polarised": "at θ = 26° from z and φ = 180° from x", "field": "at θ = 35° from z and φ = 180° from x", "electrons_part_pm_per_V": 3.04, "ions_part_pm_per_V": 0.28, "clamped_permittivity_along_the_field": 10.0, "vibrations_that_give_most": [{"frequency_cm-1": 123, "part_pm_per_V": 0.42, "kinetic_energy": "69% on Te and 30% on Cd"}, {"frequency_cm-1": 153, "part_pm_per_V": -0.36, "kinetic_energy": "56% on Te and 44% on Cd"}, {"frequency_cm-1": 130, "part_pm_per_V": 0.3, "kinetic_energy": "90% on Te"}]}, "r_pm_per_V": {"r11": -2.69, "r42": 2.38, "r31": 1.77, "r33": -1.67, "r53": 1.53, "r23": 1.35, "r51": -1.23, "r62": 1.0, "r21": 0.98, "r13": -0.93}, "electrons_parts_pm_per_V": {"r11": -2.39, "r42": 1.65, "r31": 1.49, "r33": -1.43, "r53": 1.58, "r23": 1.75}, "ions_parts_pm_per_V": {"r11": -0.31, "r42": 0.73, "r31": 0.28, "r33": -0.24, "r53": -0.05, "r23": -0.4}, "refractive_indices_for_light_polarised": {"along b": 2.682, "at θ = 84° from z and φ = 0° from x": 2.684, "at θ = 6° from z and φ = 180° from x": 2.766}}, "structure": {"cell": {"a": 14.109, "b": 4.234, "c": 7.558, "beta": 98.94}, "sites": [["Cd", "2a", 0, 0, 0], ["Cd", "2a", 0.2404, 0, 0.7276], ["Be", "2a", 0.4896, 0, 0.4739], ["Be", "2a", 0.7484, 0, 0.2456], ["Te", "2a", 0.2011, 0, 0.0803], ["Te", "2a", 0.4409, 0, 0.7684], ["Te", "2a", 0.665, 0, 0.5077], ["Te", "2a", 0.9244, 0, 0.3226]], "relaxed_in": "r²SCAN+rVV10", "starting_structure": "a calculated one from the Alexandria database"}, "ground_state": {"method": "r²SCAN+rVV10", "program": "dft", "energy_above_hull_meV_per_atom": 38, "magnetic_order": "none"}, "notes_on_the_results": {"notes": ["The electrons' response keeps r²SCAN's own gap, which is about 2.1 eV on its k-mesh, though a mesh can miss the band edges. The cell is clamped, as above its acoustic resonances, so the part that a piezoelectric strain adds is left out.", "The product n³r is largest for about the same light and field as r.", "The ratio of n³r to the clamped permittivity along the field is largest for about the same light and field as r.", "The remaining notes are on the crystal's structure and ground state.", "Another structure of this formula, one built by analogy in space group I-42d, lies 20 meV per atom below the crystal."]}, "run_times": {"this_property": ["r²SCAN DFPT Raman tensors and χ⁽²⁾ with their ground state (8 atoms, 108 k-points, 726-point k-mesh for the density and further k-points of its own for the field's response): 5.9 min on 16 vCPUs (AMD EPYC).", "r²SCAN+rVV10 finite-difference Γ-point phonons with their ground state (8 atoms, 80 k-points): 1.7 min on 16 vCPUs (AMD EPYC).", "r²SCAN DFPT permittivity and Born charges with their ground state (8 atoms, 80 k-points, 300-point k-mesh for the density and further k-points of its own for the field's response): 65 s on 16 vCPUs (AMD EPYC).", "Together these used 2.3 vCPU-hours."]}}